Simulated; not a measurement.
{"formula": "Ni4RhCu4", "space_group": "I4/mmm", "property": "magnetic ground state among collinear orders", "method": {"name": "r²SCAN", "program": "dft", "known_error": "On metals of V to Ni other than oxides and halides in our tests, it told rightly whether a magnet has a net moment or is an antiferromagnet in 82 of 96, made strong magnets' net moments 14% too large on average, and gave moments to 13 of 22 that have no magnetic order. Its competing phases and elements may have used any of our builds. Put on one zero, their energies agreed within 0.13 meV per atom in nine of ten, but about one magnetic run in fifty ended in another state."}, "notes": ["The moments are spins alone, and a site's is that within a sphere whose radius is about 0.4 of its atom's shortest bond.", "Moments that are too large can reverse the polarisation's sign, as they do in iron.", "In our tests r²SCAN made most magnetic metals' net moments too large, a few by over half. A weak moment can be several times too large, and even a large one may not be real."], "caution": "Some of these results are doubtful; see the notes after them.", "values": {"magnetic_order": "ferromagnetic", "kind_of_order_is_decided_in_this_method": false, "net_moment_μB_per_formula_unit": 2.96, "magnetisation_T": 0.34, "site_moments_μB": {"Ni": 0.63, "Rh": 0.58}, "spin_polarisation_at_fermi_level_percent": -52, "list_of_orders": [{"order": "parallel spins", "energy_meV_per_magnetic_atom": 0}, {"order": "spins opposed in 1/8 of the Ni–Ni pairs at 2.52 Å and 1/4 of the Ni–Rh pairs at 3.56 Å", "energy_meV_per_magnetic_atom": 2.1}, {"order": "spins opposed in half of the Ni–Ni pairs at 2.52 Å and all of the Ni–Rh pairs at 3.56 Å (0.4 μB on Ni)", "energy_meV_per_magnetic_atom": 13.3}]}, "structure": {"cell": {"a": 7.549, "c": 3.581}, "sites": [["Ni", "8h", 0.3333, 0.3333, 0], ["Rh", "2a", 0, 0, 0], ["Cu", "8i", 0.3353, 0, 0]], "relaxed_in": "r²SCAN", "starting_structure": "a calculated one from the Alexandria database"}, "ground_state": {"method": "r²SCAN", "program": "dft", "energy_above_hull_meV_per_atom": 73}, "notes_on_the_results": {"notes": ["By their coarse meshes of k-points, the list's energies can be several meV off.", "The polarisation is averaged over about 0.1 eV, and is negative since it favours the minority spin.", "The magnetic order is undecided, since the lowest states are too close to rank with confidence. One of them has opposed spins and no net moment, and the values are for another.", "This is the lowest state found from 12 collinear starts. The list's distances and energies, per Ni or Rh atom, are from rougher runs with fewer k-points, on the structure relaxed from parallel spins. With the two compared states relaxed and with the full k-points, the best other state lies 1.1 meV per Ni or Rh atom higher. The list leaves out further states, from +18.6 up.", "The ground state leaves out spin–orbit coupling, which is strong on Rh, and can change or remove the moments, and with them the order and any gap."]}}